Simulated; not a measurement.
{"material": "A free film of antipolar orthorhombic (Pbca) ZrO2 with (100) faces, 4 layers of cations thick, at its crystal's own lattice, bare", "series": ["A free film of ZrO2 with faces that come from the fluorite cube's {100}, 4 layers of cations thick, at its crystal's own lattice, bare. What changes is the phase and its face.", "A free film of antipolar orthorhombic (Pbca) ZrO2 with (100) faces, at its crystal's own lattice, bare. What changes is the thickness.", "A free film of a compound in the phase antipolar orthorhombic (Pbca) with (100) faces, 4 layers of cations thick, at its crystal's own lattice, bare. What changes is the compound."], "method": "Plane-wave PAW DFT in VASP 6.6.1, with static nuclei and a 600 eV cutoff, on a neutral periodic film of Zr8O16 with 14 Å of vacuum and a dipole correction. It was cut from the crystal's r²SCAN+rVV10 structure (indexed on a cell of 10.068, 5.263 and 5.085 Å at 90.0°, 90.0° and 90.0°), with a face of 5.085 × 5.263 Å at 90.0°. Energies are on a 2×2 k-mesh that is shifted off Γ. Levels are on a 2×2 one with Γ, which can miss a band's edge, and so are HSE06's energies, as differences from r²SCAN+rVV10's. One-shot HSE06 is HSE06's energy and levels on r²SCAN+rVV10's orbitals, without self-consistency. There is no vibrational energy, substrate or electrode. The learned potential PET-MAD, with an electrostatic term of ours, relaxed 154 arrangements of a face on 1 cut between the layers of cations, with the inside held, and then 22 whole films. It also relaxed 25 starts made from the forms that like films take at another thickness or strain, in a smaller cell or in a like compound. With steps from PET-MAD, r²SCAN+rVV10 relaxed 3 structures, and this is the lowest that keeps the phase. The others ended +0.13 and -1.08 eV from it. No larger cell was searched, and no other phase unless this film or a like one fell into it. Every atom was free, with no symmetry. The other functionals' values are single points on that structure and on its crystal's. By our own marks, a film keeps its phase if at most a twentieth of its middle layers' bonds break, as few are new, and as vectors they lie within 0.35 Å of the crystal's on average. A bond that moves by over 1.2 Å counts as broken.", "known_errors": ["r²SCAN+rVV10's bare surface energies, as means over Wulff shapes, against 17 measured on oxides, nearly all by calorimetry on powders: 28% off on average (our mark is 25%), and 7 are too large in size; the changes between them are 79% off (mark 50%), and 37 of 49 go the right way. This missed our marks. The measurements disagree too: monoclinic ZrO2 has 3.45 J/m² by its heat of solution (Radha et al., 2009), and 1.93 by that of adsorbing water (Drazin and Castro, 2015).", "r²SCAN+rVV10's shifts of the outer atoms, against 18 from diffraction on TiO2, Al2O3, MgO and ZnO: 64% off on average (our mark is 40%), and 12 are too large in size; 16 of 18 have the right sign. This missed our marks.", "The crystals' ionisation energies in HSE06, one-shot or self-consistent, against 9 from photoemission on oxides and GaN: 7% off on average (our mark is 10%), and 3 are too large in size; the changes between them are 71% off (mark 50%), and 24 of 27 go the right way. This missed our marks.", "A search with twice the effort, from another seed, found a lower form, by over 0.02 J/m², in 0 of 40 bare films that keep their phase. The largest gain was 0.00 J/m², or 0% of their mean surface energy.", "The records give the forms so found, but a film with no such start may have missed as much.", "In PBEsol, Quantum ESPRESSO's energies for each area differ from VASP's by 1.1% on average, in 82 of our bare films.", "On average over the 319 of our bare ZrO2 films that had both, one-shot HSE06 differs from self-consistent HSE06 by 0.2% in the energy for each area, +0.05 eV (+0.6%) in the ionisation energy and +0.12 eV (+2.4%) in the gap."], "doubts": ["Some of these results are doubtful; see the notes after them."], "thickness_at_the_crystal's_density_nm": 1.01, "r²SCAN+rVV10_phase": "Of the 44 bonds that its middle has as cut, it has broken 0, and it has made 0 new. As vectors they lie 0.13 Å from the crystal's. The coordination there is 6.8. So it keeps its phase. It is only metastable, as another film that was found lies 1.08 eV a cell (135 meV per cation) lower in r²SCAN+rVV10, at the same lattice. Of the 44 bonds that that one's middle has as cut, it has broken 12, and it has made 3 new. As vectors they lie 0.80 Å from the crystal's. The coordination there is 5.5. So it has left its phase, as it was cut. Of the compound's crystals that we calculated, each turned and strained to fit, the nearest to its middle is tetragonal (P4₂/nmc), with the atoms a root-mean-square 0.37 Å off, and the next is cubic P-43m (the rhombohedral R3m phase before any strain), at 0.44 Å. That is no close fit.", "energies": {"about": "The film's energy over that of its crystal, for the area of its two faces, so it's their mean.", "surface_energy_J_per_m2": {"r²SCAN+rVV10": 2.108, "r²SCAN": 1.871, "PBEsol": 1.719, "LDA": 1.942, "one-shot HSE06": 1.748, "HSE06": 1.744, "spread_as_percent_of_the_main_value": 18}, "the_compound's_usual_phase": "monoclinic (P2₁/c)", "the_film's_energy_over_that_phase's_crystal_meV_per_cation": {"r²SCAN+rVV10": 901.4, "r²SCAN": 821.2, "PBEsol": 758.8, "LDA": 837.3, "one-shot HSE06": 784.4, "HSE06": 783.5}, "its_own_crystal's_part_of_that_meV_per_cation": {"r²SCAN+rVV10": 21.0, "r²SCAN": 39.8, "PBEsol": 41.0, "LDA": 26.4, "one-shot HSE06": 54.5, "HSE06": 55.1}}, "r²SCAN+rVV10_stress": {"about": "The film's stress beyond its crystal's, as the mean of its two faces. It's positive where a face would shrink, and x is along the cell's first axis.", "surface_stress_N_per_m": {"xx": -2.44, "yy": 0.59, "xy": 0.0}}, "levels_eV": {"the_top's_vacuum_over_the_bottom's": {"r²SCAN+rVV10": 0.0, "r²SCAN": 0.0, "PBEsol": 0.0, "LDA": 0.0, "HSE06": 0.0}, "about_the_edges": "Against the vacuum beside each face. The film's own edges are its last filled and first empty levels, wherever in the film they lie. The crystal's edges are those of the bulk, placed by the mean potential at the middle layers' cations, so they leave out surface states and confinement.", "the_film's_own_edges": {"r²SCAN+rVV10": {"top": {"ionisation_energy": 7.4, "electron_affinity": 3.28}, "bottom": {"ionisation_energy": 7.4, "electron_affinity": 3.28}, "gap": 4.12}, "one-shot HSE06": {"top": {"ionisation_energy": 8.14, "electron_affinity": 2.87}, "bottom": {"ionisation_energy": 8.14, "electron_affinity": 2.87}, "gap": 5.27}, "HSE06": {"top": {"ionisation_energy": 8.12, "electron_affinity": 2.94}, "bottom": {"ionisation_energy": 8.12, "electron_affinity": 2.95}, "gap": 5.17}}, "the_crystal's_edges": {"r²SCAN+rVV10": {"top": {"ionisation_energy": 7.74, "electron_affinity": 3.39}, "bottom": {"ionisation_energy": 7.75, "electron_affinity": 3.39}, "gap": 4.35}, "one-shot HSE06": {"top": {"ionisation_energy": 8.5, "electron_affinity": 2.92}, "bottom": {"ionisation_energy": 8.5, "electron_affinity": 2.93}, "gap": 5.57}, "HSE06": {"top": {"ionisation_energy": 8.51, "electron_affinity": 3.03}, "bottom": {"ionisation_energy": 8.51, "electron_affinity": 3.03}, "gap": 5.48}}}, "r²SCAN+rVV10_structure": {"about": "Coordinations are Hoppe's effective ones, with their weighted bond lengths. An anion's charge is Bader's, with its hydrogens'. A face's anions are those down to 1.2 Å under its outer layer of cations.", "space_group_within_0.05_A": "Pca2_1", "its_cut_leaves_two_like_faces": true, "the_crystal": {"coordination": 6.8, "bond_A": 2.151, "bader_charge_e": 2.68, "anions": ["8 O on 3 cations at 2.12 Å, -1.33 e", "8 O on 4 cations at 2.19 Å, -1.35 e"]}, "layers_of_cations_from_the_top": {"coordination": [5.4, 6.8, 6.8, 5.4], "bond_A": [2.087, 2.149, 2.149, 2.087], "bader_charge_e": [2.59, 2.67, 2.67, 2.59]}, "spacings_between_them_A": [2.27, 2.721, 2.27], "their_changes_from_the_crystal's_percent": [-2.3, 0.4, -2.3], "each_face's_anions_and_any_foreign_ones_inside": {"top": ["2 O on 2 cations at 1.99 Å, -1.23 e", "2 O on 4 cations at 2.23 Å, -1.37 e"], "bottom": ["2 O on 2 cations at 1.99 Å, -1.23 e", "2 O on 4 cations at 2.23 Å, -1.37 e"]}, "cell_A": [[5.085, 0.0, 0.0], [0.0, 5.263, 0.0], [0.0, 0.0, 23.2]], "fractional_positions": {"O": "0.4098 0.1595 0.6993; 0.9096 0.3483 0.6993; 0.4936 0.7343 0.6210; 0.9937 0.7732 0.6210; 0.0055 0.2499 0.5947; 0.5055 0.2574 0.5947; 0.6274 0.8794 0.5180; 0.1274 0.6278 0.5180; 0.6274 0.3794 0.4820; 0.1274 0.1278 0.4820; 0.5055 0.7574 0.4053; 0.0055 0.7499 0.4053; 0.9938 0.2731 0.3790; 0.4937 0.2342 0.3790; 0.9099 0.8479 0.3007; 0.4101 0.6596 0.3007", "Zr": "0.7364 0.0691 0.6565; 0.2364 0.4384 0.6565; 0.2501 0.9580 0.5586; 0.7501 0.5491 0.5586; 0.7501 0.0491 0.4414; 0.2501 0.4580 0.4414; 0.2365 0.9383 0.3435; 0.7365 0.5690 0.3435"}}, "notes_on_the_results": {"doubts": ["Any faces with which it leaves its phase are passed over, so its faces needn't be those that it has at other thicknesses.", "No barrier towards the lower film was calculated, so this one may only rest on a shoulder on the way there."]}, "run_times": ["a crystal's r²SCAN+rVV10 relaxation in VASP, with steps from PET-MAD, 10 runs (12 to 24 atoms): 274 to 1,537 s each on 16 vCPUs (AMD EPYC, Intel Xeon).", "a search of the faces with the learned potential PET-MAD, 2 runs (24 atoms): 125 to 312 s each on 16 vCPUs (Intel Xeon).", "a film's r²SCAN+rVV10 relaxation in VASP, with steps from PET-MAD, 3 runs (24 atoms): 255 to 762 s each on 16 vCPUs (AMD EPYC, Intel Xeon).", "relaxations with the learned potential PET-MAD, 4 runs (24 atoms): 43 to 60 s each on 8 vCPUs (AMD EPYC).", "a film's single points in VASP, in r²SCAN+rVV10, r²SCAN, PBEsol and the LDA, with Bader's charges by critic2 (24 atoms): 421 s on 16 vCPUs (AMD EPYC).", "a film's one-shot HSE06 single point in VASP, after one in r²SCAN+rVV10 (24 atoms): 268 s on 16 vCPUs (AMD EPYC).", "a film's HSE06 single point in VASP, after one in r²SCAN+rVV10 (24 atoms): 1,278 s on 16 vCPUs (AMD EPYC).", "a crystal's single points in VASP, in r²SCAN+rVV10, r²SCAN, PBEsol and the LDA, with Bader's charges by critic2 (24 atoms): 333 s on 8 vCPUs (AMD EPYC).", "a crystal's one-shot HSE06 single point in VASP, after one in r²SCAN+rVV10, 2 runs (24 atoms): 216 to 330 s each on 16 vCPUs (AMD EPYC).", "a crystal's HSE06 single point in VASP, after one in r²SCAN+rVV10, 3 runs (12 to 24 atoms): 1,148 to 4,087 s each on 32 vCPUs (AMD EPYC).", "a crystal's single points in VASP, in r²SCAN+rVV10, r²SCAN, PBEsol and the LDA, with Bader's charges by critic2, 2 runs (12 to 24 atoms): 179 to 523 s each on 16 vCPUs (AMD EPYC).", "a crystal's one-shot HSE06 single point in VASP, after one in r²SCAN+rVV10 (12 atoms): 197 s on 8 vCPUs (AMD EPYC).", "a crystal's r²SCAN+rVV10 relaxation in VASP, with steps from PET-MAD, 2 runs (12 atoms): 330 to 446 s each on 8 vCPUs (Intel Xeon)."]}